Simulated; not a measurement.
{"formula": "Rb3NaAg2H6", "space_group": "P-3m1", "property": "Bader charges", "method": {"name": "r²SCAN, with Bader's analysis of the density", "program": "our DFT code", "known_error": "In our tests on over 100 crystals, our DFT code's and VASP's mean charges of an element differed by 0.01 e in the median, and by about 0.3 e at most, in perchlorates, where our DFT code's match a calculation with all the electrons."}, "notes": ["A Bader charge is not an oxidation state: in a salt it's usually smaller, and in an alloy it also counts how the atoms share the space.", "Our own script averages the atoms' charges, and gives any maximum of the density on a bond between two like atoms of a non-metal or metalloid to those atoms.", "The remaining notes are on the crystal's structure and ground state.", "The gap in r²SCAN is typically 20 to 30% too narrow, by our tests."], "values": {"mean_charges_e": {"Rb": 0.79, "Na": 0.85, "Ag": -0.03, "H": -0.53}, "mean_basin_volumes_Å3": {"Rb": 30.9, "Na": 10.8, "Ag": 33.6, "H": 14.0}}, "structure": {"cell": {"a": 6.313, "c": 7.377}, "sites": [["Rb", "1a", 0, 0, 0], ["Rb", "2d", "1/3", "2/3", 0.2906], ["Na", "1b", 0, 0, 0.5], ["Ag", "2d", "1/3", "2/3", 0.7264], ["H", "6i", 0.1712, 0.8288, 0.7138]], "relaxed_in": "r²SCAN", "starting_structure": "a calculated one from the Alexandria database"}, "ground_state": {"method": "r²SCAN", "program": "our DFT code", "energy_above_hull_meV_per_atom": 25, "magnetic_order": "none"}, "run_times": {"this_property": ["Our DFT code, r²SCAN single point with Bader charges (12 atoms, 144 k-points): 14 s on 4 vCPUs (Intel Xeon)."]}}